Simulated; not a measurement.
{"formula": "CoF2", "space_group": "P4_2/mnm", "property": "relaxed structure and ground state", "method": {"name": "LAK", "program": "VASP 6.6.1", "in_general": "The crystal is relaxed with density functional theory in VASP, a plane-wave PAW code, using LAK, a meta-GGA functional, with spin. DFT starts from a learned potential's guess (PET-MAD or PET-OMat) where that lies near the starting structure, and from the starting structure too where the guess goes far. A few collinear magnetic orders are tried wherever a moment survives, and the relaxation keeps the starting symmetry unless such an order lowers it. All this is at 0 K, for perfectly ordered crystals, without zero-point energy, spin–orbit coupling, a Hubbard U or long-range dispersion forces. VASP gives the energies, forces and stresses, and our own optimiser moves the atoms and the cell, with the stress corrected for the finite cutoff."}, "structure": {"cell": {"a": 4.697, "c": 3.222}, "sites": [["Co", "2a", 0, 0, 0], ["F", "4f", 0.3038, 0.3038, 0]], "relaxed_in": "LAK", "starting_structure": "a measured one from the Crystallography Open Database", "before_relaxation": {"space_group": "P4_2/mnm", "cell": {"a": 4.696, "c": 3.179}, "sites": [["Co", "2a", 0, 0, 0], ["F", "4f", 0.3034, 0.3034, 0]]}}, "values": {"volume_Å3_per_atom": 11.85, "density_g_per_cm3": 4.53, "formation_energy_eV_per_atom": -2.519, "band_gap_eV": 1.92, "least_direct_gap_eV": 1.97, "magnetic_order": "antiferromagnetic", "net_spin_moment_μB_per_formula_unit": 0.0, "largest_atomic_spin_moment_μB": 2.64}, "measured": ["Measured at 293 K: a = 4.696 Å and c = 3.179 Å (O'Toole and Streltsov, Acta Crystallographica B, 2001; COD 2103614). The relaxed volume is 1.4% larger. In the measured cell, the relaxed fractional coordinates put every atom within 0.01 Å of its measured place."], "notes_on_the_results": {"notes": ["Relaxed CoF₂: space group P4_2/mnm, 6 atoms in the primitive cell, 11.85 Å³ per atom, 4.53 g/cm³", "Neighbours: Co has 6 F (2 at 2.02 and 4 at 2.07 Å) [CoF₆ octahedron, angles 78 to 102°]. F has 3 Co (1 at 2.02 and 2 at 2.07 Å). The shortest Co–Co distance is 3.22 Å.", "Formation energy: −2.519 eV per atom, from ferromagnetic fcc Co (space group Fm-3m; LAK puts this form 66 meV per atom lower than hcp Co) and F₂ molecules.", "Magnetism: antiferromagnetic, with no net moment. Spins are parallel out to 3.22 Å, and opposed in all of the Co–Co pairs at 3.69 Å and in none at 4.70 Å. The spins form alternating (100) layers, 2.3 Å apart. The moments within atomic spheres, whose radii are about 0.4 of each atom's shortest bond and so grow with it, are Co ±2.64 μB.", "This is the lowest state found from ten collinear starts. On the structure relaxed from parallel spins, rougher runs with fewer k-points give the states these energies in meV per Co, by the share of Co–Co pairs that are opposed: this order (none at 3.23 Å, all at 3.69 Å and none at 4.68 Å), −12.4; all at 3.23 Å, half at 3.69 Å and all at 4.68 Å, −10.4; all at 3.23 Å, half at 3.69 Å and half at 4.68 Å, −7.4; none at 3.23 Å, half at 3.69 Å and half at 4.68 Å, −7.0; parallel, 0. With each relaxed and with the full k-points, this state lies 12.7 meV per Co below parallel spins. The list leaves out further states, from −5.2 up.", "Band gap (LAK): 1.92 eV, indirect, from Z to A. The least direct gap is 1.97 eV, at R."]}, "run_times": {"this_calculation": ["VASP, LAK single point, 18 runs: from 29 s (6 atoms, 72 k-points, light settings) to 43 min (12 atoms, 192 k-points, spin-polarised) on 4 vCPUs, summing to 2.6 h.", "The learned potential PET-OMat, finite-difference Hessian to precondition DFT's relaxation, 3 runs: from 13 s (6 atoms) to 14 s (12 atoms) on 4 vCPUs (AMD EPYC), summing to 41 s.", "VASP, LAK relaxation (6 atoms, 72 k-points, spin-polarised, 4 steps): 5.8 min on 4 vCPUs (AMD EPYC).", "VASP, LAK relaxation, 3 runs (spin-polarised): from 2.9 min (6 atoms, 384 k-points, 3 steps) to 22 min (12 atoms, 32 k-points, 4 steps) on 16 vCPUs, summing to 29 min.", "VASP, LAK single point with band energies (6 atoms, 384 k-points, bands at 185 k-points, spin-polarised): 4.5 min on 16 vCPUs (AMD EPYC).", "Together these used 20 vCPU-hours."]}}